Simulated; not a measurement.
{"formula": "CaZnAs", "space_group": "C2/m", "property": "band gap under pressure", "method": {"name": "r²SCAN, from cells of slightly less and more volume with the shape and atoms relaxed, at 0 K", "program": "dft", "known_error": "In our tests of r²SCAN on nine mostly stiff crystals without moments, the gap's dE/d ln V was on average 1.0 eV from the measured one and its dE/dP 7 meV per GPa, though a soft crystal's error per GPa can be many times that."}, "caution": "Some of these results are doubtful; see the notes after them.", "structure": {"cell": {"a": 10.035, "b": 4.213, "c": 6.537, "beta": 100.32}, "sites": [["Ca", "4i", 0.1211, 0, 0.2845], ["Zn", "4i", 0.3887, 0, 0.0662], ["As", "4i", 0.1743, 0, 0.7484]], "relaxed_in": "r²SCAN", "starting_structure": "a calculated one from the Open Quantum Materials Database"}, "values": {"gap_slope_with_pressure_meV_per_GPa": 3.5, "gap_slope_with_log_volume_eV": -0.19, "least_direct_gap_slope_with_log_volume_eV": 1.13, "hydrostatic_bulk_modulus_GPa": 55.3}, "ground_state": {"method": "r²SCAN", "program": "dft", "energy_above_hull_meV_per_atom": 80, "band_gap_eV": 0.63, "magnetic_order": "none"}, "notes_on_the_results": {"notes": ["With 2% less and more volume (steps of 0.02 in ln V), and the shape and atoms relaxed, the pressure changes by +1.15 and −1.06 GPa, which is a bulk modulus of 55.3 GPa. Each 1% of volume changes a by 0.24%, b by 0.32% and c by 0.43%, and the angles too.", "The r²SCAN gap changes by +4 meV when squeezed and by −3 meV when stretched, so dE/d ln V is −0.19 eV and dE/dP is 3.5 meV per GPa.", "The least direct gap changes by −22 meV when squeezed and by +23 meV when stretched, so its dE/d ln V is 1.13 eV and its dE/dP is −20.5 meV per GPa.", "A slope of under 1 eV in the volume is within the method's error, so even its sign is unsure.", "The remaining notes are on the crystal's structure and ground state.", "At its size, the gap in r²SCAN is typically 20 to 40% too narrow, by our tests, and can be under half the real one."]}, "run_times": {"this_property": ["r²SCAN relaxation in a fixed cell, 7 runs (6 atoms, 288 k-points): from 8 s (2 steps) to 51 s (5 steps) on 16 vCPUs (Intel Xeon), summing to 2.0 min.", "r²SCAN single point with band energies, 3 runs (6 atoms, 192 k-points, bands at 78 k-points): 15 to 16 s each on 4 vCPUs (Intel Xeon), summing to 47 s.", "Together these used 35 vCPU-minutes."]}}